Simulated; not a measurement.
{"formula": "Co2TiAl", "space_group": "Fm-3m", "property": "magnetic ground state among collinear orders", "method": {"name": "r²SCAN", "program": "dft", "known_error": "On metals of V to Ni other than oxides and halides in our tests, it told rightly whether a magnet has a net moment or is an antiferromagnet in 82 of 96, made strong magnets' net moments 14% too large on average, and gave moments to 13 of 22 that have no magnetic order."}, "notes": ["The moments are spins alone, and a site's is that within a sphere whose radius is about 0.4 of its atom's shortest bond.", "r²SCAN can give a metal moments that are too large, or that the real one lacks, and can choose the wrong order."], "caution": "Some of these results are doubtful; see the notes after them.", "values": {"magnetic_order": "antiferromagnetic", "kind_of_order_is_decided_in_this_method": true, "net_moment_μB_per_formula_unit": 0.0, "site_moments_μB": {"Co": [1.11, -1.11]}, "list_of_orders": [{"order": "the ground state's order (spins opposed in 1/3 of the Co–Co pairs at 2.90 Å and 2/3 at 4.10 Å)", "energy_meV_per_magnetic_atom": -5.1}, {"order": "parallel spins (0.8 μB on Co and 0.3 μB on Ti)", "energy_meV_per_magnetic_atom": 0}, {"order": "spins opposed in 1/3 of the Co–Co pairs at 2.90 Å and half at 4.10 Å (0.1 μB on Ti)", "energy_meV_per_magnetic_atom": 60}]}, "measured": ["The measured magnetic order is ferromagnetic, at 1.8 K, from magnetisation curves, on an annealed ingot (Gui et al., Advanced Science, 2023).", "The measured net moment is 0.74 μB per formula unit (quoted by Kandpal et al., arXiv:cond-mat/0611179, 2006).", "A real order can be non-collinear, or repeat over a longer distance than any of the few arrangements that are calculated.", "A measured moment includes the orbital part, which a calculation without spin–orbit coupling leaves out.", "Measured: saturation moment per atom 0.175 μB (L2_1).", "Measured: saturation moment per atom 0.177 μB (at 4.2 or 5 K)."], "structure": {"cell": {"a": 5.821}, "sites": [["Co", "8c", 0.25, 0.25, 0.25], ["Ti", "4a", 0, 0, 0], ["Al", "4b", 0.5, 0.5, 0.5]], "relaxed_in": "r²SCAN", "starting_structure": "a calculated one from the Materials Project"}, "ground_state": {"method": "r²SCAN", "program": "dft", "energy_above_hull_meV_per_atom": 0}, "notes_on_the_results": {"notes": ["By their coarse meshes of k-points, the list's energies can be several meV off.", "Spins are opposed in 1/3 of the Co–Co pairs at 2.91 Å and in 2/3 at 4.12 Å. The spins form alternating (100) layers, 2.9 Å apart.", "This is the lowest state found from ten collinear starts. The list's distances and energies, per Co, are from rougher runs with fewer k-points, on the structure relaxed from parallel spins. With the two compared states relaxed and with the full k-points, this state lies 23 meV per Co below parallel spins. The list leaves out further states, from +82 up.", "In its magnetic order, a distortion strains the crystal by up to 2.2%, which is averaged out in the structure that is given."]}}